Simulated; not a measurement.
{"formula": "Ni2CoS4", "space_group": "Imma", "property": "band gap", "method": {"name": "HSE06, without phonons or spin–orbit coupling", "program": "dft", "known_error": "In our tests HSE06 closed several narrow gaps, of up to 0.3 eV, and an optical one of 0.75 eV. A zero can also be false where the real crystal has a lower symmetry."}, "notes": ["The calculation keeps the crystal's symmetry, so it could miss a gap that needs orbitals or charges to order, or atoms to pair."], "values": {"band_gap_eV": 0.0}, "measured": ["Measured on CoNi2S4 (spinel, Fd-3m): band gap 0 eV (metallic, no gap)."], "structure": {"cell": {"a": 6.578, "b": 6.633, "c": 9.339}, "sites": [["Ni", "4a", 0, 0, 0], ["Ni", "4e", 0, 0.25, 0.6257], ["Co", "4c", 0.25, 0.25, 0.25], ["S", "8h", 0, 0.0201, 0.2427], ["S", "8i", 0.235, 0.25, 0.0101]], "relaxed_in": "r²SCAN", "starting_structure": "a calculated one from the Materials Project"}, "ground_state": {"method": "r²SCAN", "program": "dft", "energy_above_hull_meV_per_atom": 0, "band_gap_eV": 0.0, "magnetic_order": "none"}, "run_times": {"this_property": ["HSE06 single point with band energies (14 atoms, 4×4×4 k-mesh, bands at 1 k-point): 28 s on 16 vCPUs (Intel Xeon).", "HSE06 single point (14 atoms, 4×4×4 k-mesh): 29 s on 16 vCPUs (Intel Xeon).", "Together these used 15 vCPU-minutes."]}}